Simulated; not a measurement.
{"formula": "Pd5Ga2Ge", "space_group": "Pbam", "property": "orbital make-up of the electronic states", "method": {"name": "r²SCAN, with Löwdin's projections of the states", "program": "our DFT code", "known_error": "In our tests on 61 crystals, our DFT code and VASP agreed within 0.05 eV on a centre and 1 point on a share nine times in ten, but another choice of orbitals often changes a share by 10 to 60% of itself, and typically moves a centre by 0.1 eV, or by 0.3 for an early metal's d and 0.7 for a metal's p."}, "notes": ["Our DFT code projects the states on free atoms' orbitals, made orthogonal by Löwdin's method, and our own script averages over energy, so counts and shares are approximate.", "A shell's centre is the mean energy of the middle 80% of its filled states, over all its element's atoms, and its marks are the means around their 10% and 90% points. Its count includes its share of the bonds, so a formally empty shell has one too.", "Energies are from the Fermi level, and states are counted down to −12 eV, or −17 for Ga 4s, Ga 4p, Ge 4s and Ge 4p. A shell may have gaps between its marks, so its centre is a mean and needn't be a level. Weight in a distant band can pull a mark far out, and the centre too.", "Densities of states are of both spins, and are converged to about 5%, except beside narrow peaks and in dips. Those at the Fermi level are averaged over about 0.1 eV, so beside a steep edge they take in its tail.", "The rest of the states lies in shells that aren't named, such as most elements' outer s, or in no orbital, as between the atoms. Most metals' empty p shells aren't projected on, so their neighbours' counts and shares take in part of that weight."], "structure": {"cell": {"a": 5.593, "b": 10.493, "c": 4.04}, "sites": [["Pd", "2a", 0, 0, 0], ["Pd", "4g", 0.1191, 0.2753, 0], ["Pd", "4h", 0.1809, 0.5992, 0.5], ["Ga", "4h", 0.1206, 0.8463, 0.5], ["Ge", "2c", 0, 0.5, 0]], "relaxed_in": "r²SCAN", "starting_structure": "a calculated one from the Alexandria database"}, "values": {"filled_shells": {"Pd 4d": {"electrons_per_atom": 9.3, "centre_eV": -3.53, "lower_mark_eV": -5.5, "upper_mark_eV": -1.8}, "Ga 4s": {"electrons_per_atom": 1.2, "centre_eV": -7.3, "lower_mark_eV": -8.9, "upper_mark_eV": -2.0}, "Ga 4p": {"electrons_per_atom": 2.1, "centre_eV": -4.03, "lower_mark_eV": -7.2, "upper_mark_eV": -0.6}, "Ge 4s": {"electrons_per_atom": 1.4, "centre_eV": -9.79, "lower_mark_eV": -11.1, "upper_mark_eV": -3.2}, "Ge 4p": {"electrons_per_atom": 2.7, "centre_eV": -4.49, "lower_mark_eV": -6.9, "upper_mark_eV": -1.0}}, "states_at_the_fermi_level_per_eV_per_atom": 0.38, "mean_states_per_eV_per_atom_in_ranges_from_the_fermi_level": {"−1.5 to 0 eV": 0.34, "−0.3 to 0 eV": 0.41, "0 to 0.3 eV": 0.35, "0 to 1.5 eV": 0.32}, "shares_at_the_fermi_level_percent": {"Pd 4d": 46, "Ga 4p": 28, "Ge 4p": 10, "Ga 4s": 4, "Ge 4s": 3, "the rest": 9}, "states_at_the_fermi_level_per_eV_per_atom_of_its_element": {"Pd 4d": 0.28, "Ga 4s": 0.059, "Ga 4p": 0.42, "Ge 4s": 0.086, "Ge 4p": 0.31}}, "ground_state": {"method": "r²SCAN", "program": "our DFT code", "energy_above_hull_meV_per_atom": 44, "magnetic_order": "none"}, "notes_on_the_results": {"notes": ["Within 1.5 eV of the Fermi level the density of states, per eV and atom and averaged over about 0.1 eV, is highest (0.57) at the lower end of that range. Within 1.5 eV of the Fermi level it is lowest (0.22) at −0.60 eV."]}, "run_times": {"this_property": ["Our DFT code, r²SCAN single point with density of states (16 atoms, 252 k-points, 1,344-point k-mesh for the density of states): 42 s on 16 vCPUs (AMD EPYC)."]}}